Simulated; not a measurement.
{"formula": "SrLa3Ga2", "space_group": "Pmc2_1", "property": "orbital make-up of the electronic states", "method": {"name": "r²SCAN, with Löwdin's projections of the states", "program": "our DFT code", "known_error": "In our tests on 61 crystals, our DFT code and VASP agreed within 0.05 eV on a centre and 1 point on a share nine times in ten, but another choice of orbitals often changes a share by 10 to 60% of itself, and typically moves a centre by 0.1 eV, or by 0.3 for an early metal's d and 0.7 for a metal's p."}, "notes": ["Our DFT code projects the states on free atoms' orbitals, made orthogonal by Löwdin's method, and our own script averages over energy, so counts and shares are approximate.", "A shell's centre is the mean energy of the middle 80% of its filled states, over all its element's atoms, and its marks are the means around their 10% and 90% points. Its count includes its share of the bonds, so a formally empty shell has one too.", "Energies are from the Fermi level, and states are counted down to −12 eV, or −17 for La 5d, Ga 4s and Ga 4p. A shell may have gaps between its marks, so its centre is a mean and needn't be a level. Weight in a distant band can pull a mark far out, and the centre too.", "Densities of states are of both spins, and are converged to about 5%, except beside narrow peaks and in dips. Those at the Fermi level are averaged over about 0.1 eV, so beside a steep edge they take in its tail.", "The rest of the states lies in shells that aren't named, such as most elements' outer s, or in no orbital, as between the atoms. Most metals' empty p shells aren't projected on, so their neighbours' counts and shares take in part of that weight.", "The empty d shell of Sr is projected on for the shares, and not for the counts.", "The d shells of Sr and La are wide enough to take in part of the neighbours' states, so their weight in the filled states and at the Fermi level can be too high.", "The f shell of La is empty in the free atom, so its count is mixed in from other states, and its weight in the filled states and at the Fermi level depends much on the projection."], "caution": "The crystal's structure or ground state is in some doubt; see the notes after the results.", "values": {"filled_shells": {"La 5d": {"electrons_per_atom": 2.2, "centre_eV": -1.36, "lower_mark_eV": -4.4, "upper_mark_eV": -0.3}, "La 4f": {"electrons_per_atom": 0.1, "centre_eV": -0.87, "lower_mark_eV": -2.9, "upper_mark_eV": -0.2}, "Ga 4s": {"electrons_per_atom": 1.3, "centre_eV": -5.77, "lower_mark_eV": -6.1, "upper_mark_eV": -5.2}, "Ga 4p": {"electrons_per_atom": 2.4, "centre_eV": -1.22, "lower_mark_eV": -2.2, "upper_mark_eV": -0.5}}, "states_at_the_fermi_level_per_eV_per_atom": 0.59, "mean_states_per_eV_per_atom_in_ranges_from_the_fermi_level": {"−1.5 to 0 eV": 0.98, "−0.3 to 0 eV": 0.54, "0 to 0.3 eV": 0.73, "0 to 1.5 eV": 1.24}, "shares_at_the_fermi_level_percent": {"La 5d": 64, "Ga 4p": 14, "Sr 4d": 8, "La 4f": 5, "Ga 4s": 1, "the rest": 7}, "states_at_the_fermi_level_per_eV_per_atom_of_its_element": {"Sr 4d": 0.29, "La 5d": 0.76, "La 4f": 0.065, "Ga 4s": 0.018, "Ga 4p": 0.26}}, "structure": {"cell": {"a": 5.077, "b": 9.245, "c": 8.217}, "sites": [["Sr", "2a", 0, 0.0761, 0], ["La", "2a", 0, 0.3362, 0.3723], ["La", "2b", 0.5, 0.1693, 0.6715], ["La", "2b", 0.5, 0.4266, 0.0475], ["Ga", "2a", 0, 0.3544, 0.7554], ["Ga", "2b", 0.5, 0.1522, 0.2859]], "relaxed_in": "r²SCAN", "starting_structure": "a calculated one from the Alexandria database"}, "ground_state": {"method": "r²SCAN", "program": "our DFT code", "energy_above_hull_meV_per_atom": 40, "magnetic_order": "ferromagnetic"}, "notes_on_the_results": {"notes": ["Within 1.5 eV of the Fermi level the density of states, per eV and atom and averaged over about 0.1 eV, is highest (2.39) at the upper end of that range. Within 1.5 eV of the Fermi level it is lowest (0.50) at −0.25 eV.", "The remaining notes are on the crystal's structure and ground state.", "DFT often gives a metal weak moments that the real one lacks, so this one's may not be real."]}, "run_times": {"this_property": ["Our DFT code, r²SCAN single point with density of states, 2 runs (12 atoms, 140 k-points, 728-point k-mesh for the density of states, spin-polarised): 2.8 to 3.9 min each on 16 vCPUs (AMD EPYC).", "Of these, the runs added for the analysis of the shells (methods run: r²SCAN) used 44 vCPU-minutes.", "Of these, the runs added for the analysis of the Fermi level (methods run: r²SCAN) used 63 vCPU-minutes.", "A calculation may also rest on runs that weren't added for it."]}}